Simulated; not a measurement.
{"series": "Steps on Co(0001)", "what_changes": "the step's direction", "about": "These values are gathered from the members' own records, and the series may have further members that aren't given here. A pair of members is compared in the methods that have both. The methods disagree on it if two put it in opposite orders, each by more than any stated margin, and it's otherwise too close to tell if one is within that margin. Signs are counted likewise. A percentage is null where the mean size is within the margin. Agreement between methods doesn't show that they're right.", "quantities": [{"quantity": "the step's energy with the widest terraces calculated, in meV/Å", "methods_and_checks": ["Single points in VASP on PBEsol's structures, each stretched to the method's own bulk lattice, at 0 K and with no reconstruction. The slabs are about 18 Å thick, with 0.3 eV of smearing. The method missed our check against eight measured ratios of step energies, with a median error of 14% in r²SCAN+rVV10. For cobalt, r²SCAN+rVV10 may be unreliable. Unlike PBEsol, RPBE and the LDA, it puts the fcc crystal below the hcp one in our runs, and its energies of steps on fcc Co(100) are 53 to 71% above PBEsol's."], "members": [{"member": "the close-packed steps (A and B in turn)", "r²SCAN+rVV10": 195.7, "PBEsol": 195.0, "RPBE": 155.9, "LDA": 207.6}, {"member": "the open step along [1-100]", "r²SCAN+rVV10": 196.9, "PBEsol": 215.1, "RPBE": 171.1, "LDA": 231.0}], "agreement": {"margin": 3.0, "all methods": {"on_each_member's_sign": {"agree": 2, "disagree": 0}, "on_each_pair's_order": {"agree": 0, "disagree": 0, "too_close_to_tell": 1}}, "PBEsol against r²SCAN+rVV10": {"on_each_member's_sign": {"agree": 2, "disagree": 0}, "on_each_pair's_order": {"agree": 0, "disagree": 0, "too_close_to_tell": 1}, "mean_difference": 8.75, "mean_absolute_difference_as_percent_of_the_mean_size": 4.8, "mean_absolute_difference_in_changes_between_members_as_percent_of_their_mean_size": null}, "RPBE against r²SCAN+rVV10": {"on_each_member's_sign": {"agree": 2, "disagree": 0}, "on_each_pair's_order": {"agree": 0, "disagree": 0, "too_close_to_tell": 1}, "mean_difference": -32.8, "mean_absolute_difference_as_percent_of_the_mean_size": 16.7, "mean_absolute_difference_in_changes_between_members_as_percent_of_their_mean_size": null}, "LDA against r²SCAN+rVV10": {"on_each_member's_sign": {"agree": 2, "disagree": 0}, "on_each_pair's_order": {"agree": 0, "disagree": 0, "too_close_to_tell": 1}, "mean_difference": 23.0, "mean_absolute_difference_as_percent_of_the_mean_size": 11.7, "mean_absolute_difference_in_changes_between_members_as_percent_of_their_mean_size": null}}}]}